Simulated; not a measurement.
{"formula": "Hf2CP", "space_group": "P6_3/mmc", "property": "phonon spectrum", "method": {"name": "harmonic phonons by finite displacements in r²SCAN", "program": "The DFT code for the forces and phonopy 4.13 for the interpolation, with our own scripts for the force constants and sums", "known_error": "In our tests on crystals that r²SCAN makes metals without moments, the entropy at 298 K was typically 2% from the measured one and at worst 13% too low (13 crystals), the highest optical frequency at Γ, without any longitudinal shift, typically 4% and at worst 14% (14), and the zone's boundary wasn't tested."}, "notes": ["The force constants are from frozen waves at 8 distinct wavevectors, on a superlattice that is at least 13 Å across.", "The electrons are smeared by 0.15 eV, which weakens any anomaly that comes from the Fermi surface.", "The sums over the modes are given whether or not the crystal survives to each temperature, and leave out anharmonicity, thermal expansion and the electrons' part.", "The k-points can move a metal's low modes far: in our tests a denser mesh raised one by half in one metal, and made a large imaginary one real in another.", "An instability that the Fermi surface causes between the calculated wavevectors could be missed, as could a weak one to a uniform strain.", "The Debye temperature is that of a Debye spectrum with the same mean frequency, and can lie far from the usual one, which rests on the sound waves.", "The dispersion's lines are in the reciprocal axes of the conventional cell, and run from Γ up to the wave that doubles the primitive cell. A point with * is interpolated, which is least sure for the lowest branches, and can make a real mode imaginary.", "The values leave out spin–orbit coupling."], "values": {"has_imaginary_modes": false, "highest_frequency_cm-1": 568, "optical_frequencies_at_gamma_cm-1": [85, 85, 106, 106, 129, 129, 131, 161, 209, 277, 277, 278, 278, 349, 373, 510, 510, 512, 512, 523, 526], "frequencies_at_zone_boundary_cm-1": {"A": [52, 52, 52, 52, 79, 79, 122, 122, 122, 122, 192, 192, 277, 277, 277, 277, 358, 358, 512, 512, 512, 512, 524, 524], "M": [114, 120, 128, 132, 133, 135, 137, 142, 162, 165, 175, 193, 301, 305, 340, 349, 349, 351, 492, 496, 512, 521, 562, 568], "L": [117, 117, 129, 129, 135, 135, 140, 140, 162, 162, 186, 186, 303, 303, 344, 344, 350, 350, 495, 495, 517, 517, 564, 564]}, "dispersion_cm-1": {"(ζ, 0, 0)": {"ζ = 0": [0, 0, 0, 85, 85, 106, 106, 129, 129, 131, 161, 209, 277, 277, 278, 278, 349, 373, 510, 510, 512, 512, 523, 526], "ζ = 1/8*": [43, 53, 63, 86, 89, 98, 109, 130, 132, 144, 164, 200, 279, 282, 287, 292, 347, 362, 504, 505, 505, 507, 520, 522], "ζ = 1/4": [77, 95, 96, 99, 103, 114, 117, 133, 140, 162, 168, 181, 286, 290, 311, 321, 338, 350, 498, 504, 507, 507, 513, 518], "ζ = 3/8*": [103, 112, 112, 122, 127, 127, 137, 147, 155, 161, 173, 181, 297, 300, 333, 340, 343, 351, 498, 500, 505, 515, 543, 546], "ζ = 1/2": [114, 120, 128, 132, 133, 135, 137, 142, 162, 165, 175, 193, 301, 305, 340, 349, 349, 351, 492, 496, 512, 521, 562, 568]}, "(ζ, ζ, 0)": {"ζ = 0": [0, 0, 0, 85, 85, 106, 106, 129, 129, 131, 161, 209, 277, 277, 278, 278, 349, 373, 510, 510, 512, 512, 523, 526], "ζ = 1/6*": [82, 101, 104, 107, 107, 122, 127, 138, 140, 164, 169, 174, 298, 298, 316, 325, 340, 341, 501, 508, 510, 512, 513, 515], "ζ = 1/4": [112, 118, 121, 125, 134, 140, 147, 152, 154, 165, 167, 171, 319, 320, 338, 339, 340, 342, 498, 502, 527, 529, 539, 546], "ζ = 1/3*": [126, 126, 132, 134, 134, 140, 158, 158, 162, 162, 165, 166, 328, 330, 337, 337, 347, 347, 497, 503, 542, 542, 547, 547], "ζ = 1/2": [114, 120, 128, 132, 133, 135, 137, 142, 162, 165, 175, 193, 301, 305, 340, 349, 349, 351, 492, 496, 512, 521, 562, 568]}, "(0, 0, ζ)": {"ζ = 0": [0, 0, 0, 85, 85, 106, 106, 129, 129, 131, 161, 209, 277, 277, 278, 278, 349, 373, 510, 510, 512, 512, 523, 526], "ζ = 1/8*": [14, 14, 21, 82, 82, 108, 108, 125, 129, 129, 166, 208, 277, 277, 278, 278, 350, 371, 510, 510, 512, 512, 523, 526], "ζ = 1/4*": [27, 27, 41, 74, 74, 112, 113, 113, 127, 127, 174, 205, 277, 277, 278, 278, 351, 368, 511, 511, 512, 512, 524, 525], "ζ = 3/8*": [40, 40, 61, 64, 64, 97, 117, 117, 125, 125, 184, 199, 277, 277, 278, 278, 354, 363, 511, 511, 512, 512, 524, 525], "ζ = 1/2": [52, 52, 52, 52, 79, 79, 122, 122, 122, 122, 192, 192, 277, 277, 277, 277, 358, 358, 512, 512, 512, 512, 524, 524]}}, "density_of_states": {"bin_width_cm-1": 40, "percent_of_modes": [0, 2, 13, 22, 12, 0, 1, 9, 15, 0, 0, 0, 16, 8, 1]}, "mean_frequency_cm-1": 277, "mean_frequency_by_element_cm-1": {"Hf": 138, "C": 512, "P": 320}, "debye_temperature_of_the_mean_frequency_K": 532, "widest_gap_cm-1": 119, "branch_groups": [{"branches": 12, "range_cm-1": [0, 209], "kinetic_energy_percent": {"Hf": 98}}, {"branches": 6, "range_cm-1": [277, 373], "kinetic_energy_percent": {"P": 94}}, {"branches": 6, "range_cm-1": [492, 568], "kinetic_energy_percent": {"C": 98}}], "zero_point_energy_meV_per_atom": 51.5, "vibrational_free_energy_meV_per_atom": {"50 K": 51, "100 K": 49, "200 K": 37, "298 K": 15, "600 K": -89, "1000 K": -284}, "vibrational_entropy_J_per_K_mol_atoms": {"50 K": 1.8, "100 K": 6.9, "200 K": 16.8, "298 K": 24.6, "600 K": 40.4, "1000 K": 52.8}, "isochoric_heat_capacity_J_per_K_mol_atoms": {"50 K": 4.4, "100 K": 10.7, "200 K": 17.8, "298 K": 20.9, "600 K": 23.8, "1000 K": 24.5}, "isochoric_specific_heat_at_298_K_J_per_g_K": 0.209, "mean_on_site_force_constant_N_per_m": {"Hf": 222, "C": 187, "P": 192}, "rms_displacement_along_one_axis_at_298_K_Å": {"Hf": 0.054, "C": 0.064, "P": 0.059}, "rms_displacement_along_one_axis_at_0_K_Å": {"Hf": 0.027, "C": 0.053, "P": 0.042}, "rms_displacement_by_axis_at_298_K_Å": {"Hf": {"c": 0.051, "perpendicular to c": 0.056}, "C": {"c": 0.065, "perpendicular to c": 0.063}, "P": {"c": 0.055, "perpendicular to c": 0.061}}}, "structure": {"cell": {"a": 3.422, "c": 11.964}, "sites": [["Hf", "4f", "1/3", "2/3", 0.6046], ["C", "2a", 0, 0, 0], ["P", "2c", "1/3", "2/3", 0.25]], "relaxed_in": "r²SCAN", "starting_structure": "a calculated one, made by putting other elements into a structure from the Materials Project or the Crystallography Open Database and relaxing it with the learned potential PET-OMat"}, "ground_state": {"method": "r²SCAN", "program": "dft", "energy_above_hull_meV_per_atom": 25, "magnetic_order": "none"}, "notes_on_the_results": {"notes": ["The zone's boundary is listed only where a wave doubles the cell. The softest mode there has 92% of its kinetic energy on Hf, and moves the atoms mostly perpendicular to c."]}, "run_times": {"this_property": ["r²SCAN single point (8 atoms, 1,536 k-points): 13 s on 4 vCPUs (AMD EPYC).", "r²SCAN single point, 32 runs: from 34 s (8 atoms, 1,536 k-points) to 7.0 min (32 atoms, 384 k-points) on 16 vCPUs, summing to 66 min.", "phonopy, phonon spectrum and thermal properties from given force constants (8 atoms): 2 s on 4 vCPUs (AMD EPYC).", "phonopy, phonon density of states from given force constants (8 atoms): 2 s on 4 vCPUs (AMD EPYC).", "phonopy, phonon dispersion from given force constants (8 atoms): 2 s on 4 vCPUs (AMD EPYC).", "Together these used 18 vCPU-hours."]}}